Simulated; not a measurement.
{"formula": "Mn2CrSe6", "space_group": "C2/m", "property": "band gap", "method": {"name": "HSE06, without phonons or spin–orbit coupling", "program": "dft", "known_error": "In our tests HSE06 left no gap in two magnets that are measured to have one of about 1 eV or more."}, "notes": ["The calculation keeps the crystal's symmetry, so it could miss a gap that needs orbitals or charges to order, or atoms to pair.", "The remaining notes are on the crystal's structure and ground state.", "Without a U, r²SCAN+rVV10 can turn an insulating sulfide or selenide with moments into a metal, as r²SCAN did GaV₄S₈ in our tests, though most such metals had no gap in HSE06 either.", "r²SCAN+rVV10 can give a metal moments that are too large, or that the real one lacks, and can choose the wrong order."], "values": {"band_gap_eV": 0.0}, "structure": {"cell": {"a": 15.509, "b": 3.52, "c": 7.261, "beta": 104.95}, "sites": [["Mn", "4i", 0.3341, 0, 0.6675], ["Cr", "2a", 0, 0, 0], ["Se", "4i", 0.1669, 0, 0.0946], ["Se", "4i", 0.168, 0, 0.5726], ["Se", "4i", 0.4981, 0, 0.7542]], "relaxed_in": "r²SCAN+rVV10", "starting_structure": "a calculated one from the Alexandria database"}, "ground_state": {"method": "r²SCAN+rVV10", "program": "dft", "energy_above_hull_meV_per_atom": 7, "band_gap_eV": 0.0, "magnetic_order": "ferromagnetic"}, "notes_on_the_results": {"notes": ["It isn't counted as a half-metal in HSE06: the minority spin has a gap of 1.35 eV, but the Fermi level lies at or beyond its lower edge."]}, "run_times": {"this_property": ["HSE06 single point with band energies, 2 runs (9 atoms, 96 k-points, bands at 7 k-points, spin-polarised): 4.0 to 4.4 h each on 16 vCPUs (AMD EPYC).", "PBEsol+U single point, 6 runs (9 atoms, 15 k-points, spin-polarised): 8 to 12 s each on 4 vCPUs (AMD EPYC), summing to 59 s.", "PBEsol+U search for the lowest filling of the orbitals (9 atoms, 15 k-points, spin-polarised, light settings): 61 s on 4 vCPUs (AMD EPYC).", "Together these used 134 vCPU-hours."]}}